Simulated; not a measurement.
{"formula": "BaDy2CuO5", "space_group": "Pnma", "property": "infrared spectrum", "method": {"name": "r²SCAN, from the harmonic vibrations at Γ and the Born charges, with those charges from Berry phases, and with the electronic permittivity in PBEsol+U (U = 7 eV on Cu)", "program": "our DFT code", "known_error": "In our tests of r²SCAN on 200 measured infrared and Raman lines of 41 crystals, half of the frequencies were within 1.6% and nine in ten within 7%, soft ones worst, but no intensity was compared with a measurement; none of those tests used our PAW files with 4f in the core or was on a magnet."}, "notes": ["By symmetry, the optical modes are 16Ag + 11B1g + 16B2g + 11B3g, seen in Raman spectra alone; 15B1u + 10B2u + 15B3u, seen in infrared spectra alone; and 11Au, seen in neither.", "Only a few kinds of bond are examined in naming a mode's motion, so it may also stretch others.", "The magnetic order has less symmetry than the atoms, and the modes are averaged over its domains, so any splitting that it causes is left out.", "The lines are at their harmonic, transverse frequencies. Stability away from Γ wasn't calculated. Intensities are areas, averaged over directions and for a mole of the formula as it's written. A relative one has the largest as 100, and is null where symmetry forbids the line. Brackets give the direction of the field that is absorbed. Only the main shares of the kinetic energy are given.", "The remaining notes are on the crystal's structure and ground state.", "Dy is calculated as trivalent, with its 4f electrons held in the core, so their moment and levels are left out. Its PAW file is pslibrary's, regenerated with an added f projector that was set by agreement with VASP.", "r²SCAN can choose the wrong magnetic order, or give one to a crystal that really has none."], "caution": "Some of these results are doubtful; see the notes after them.", "values": {"infrared_active_lines": 40, "strongest_line_cm-1": 268, "its_intensity_km_per_mol": 1072, "total_intensity_km_per_mol": 6505, "highest_polar_longitudinal_frequency_cm-1": 610, "lines": [{"frequency_cm-1": 64, "symmetry": "Ag", "relative_intensity": null, "raman_active": true, "kinetic_energy": "Ba 59%, Dy 33%"}, {"frequency_cm-1": 65, "symmetry": "B3g", "relative_intensity": null, "raman_active": true, "kinetic_energy": "Dy 56%, Ba 19%"}, {"frequency_cm-1": 72, "symmetry": "Au", "relative_intensity": null, "raman_active": false, "kinetic_energy": "Ba 47%, Dy 45%"}, {"frequency_cm-1": 73, "symmetry": "B2g", "relative_intensity": null, "raman_active": true, "kinetic_energy": "Ba 90%"}, {"frequency_cm-1": 75, "symmetry": "B3u (∥ a)", "relative_intensity": 0, "raman_active": false, "kinetic_energy": "Ba 82%, Dy 17%"}, {"frequency_cm-1": 83, "symmetry": "Au", "relative_intensity": null, "raman_active": false, "kinetic_energy": "Dy 46%, Ba 42%"}, {"frequency_cm-1": 94, "symmetry": "B3u (∥ a)", "relative_intensity": 1, "raman_active": false, "kinetic_energy": "Ba 55%, Dy 40%"}, {"frequency_cm-1": 94, "symmetry": "B1u (∥ c)", "relative_intensity": 6, "raman_active": false, "kinetic_energy": "Ba 77%, Dy 15%"}, {"frequency_cm-1": 97, "symmetry": "B2u (∥ b)", "relative_intensity": 7, "raman_active": false, "kinetic_energy": "Ba 72%"}, {"frequency_cm-1": 98, "symmetry": "Ag", "relative_intensity": null, "raman_active": true, "kinetic_energy": "Dy 43%, Ba 38%"}, {"frequency_cm-1": 99, "symmetry": "B1u (∥ c)", "relative_intensity": 3, "raman_active": false, "kinetic_energy": "Ba 76%, Dy 19%"}, {"frequency_cm-1": 102, "symmetry": "B1g", "relative_intensity": null, "raman_active": true, "kinetic_energy": "Ba 40%, Dy 39%"}, {"frequency_cm-1": 104, "symmetry": "Ag", "relative_intensity": null, "raman_active": true, "kinetic_energy": "Ba 74%, Cu 17%"}, {"frequency_cm-1": 110, "symmetry": "Ag", "relative_intensity": null, "raman_active": true, "kinetic_energy": "Dy 86%"}, {"frequency_cm-1": 111, "symmetry": "B1g", "relative_intensity": null, "raman_active": true, "kinetic_energy": "Ba 49%, Dy 35%"}, {"frequency_cm-1": 111, "symmetry": "B2g", "relative_intensity": null, "raman_active": true, "kinetic_energy": "Ba 51%, Dy 45%"}, {"frequency_cm-1": 119, "symmetry": "B3g", "relative_intensity": null, "raman_active": true, "kinetic_energy": "Ba 71%"}, {"frequency_cm-1": 121, "symmetry": "B3u (∥ a)", "relative_intensity": 0, "raman_active": false, "kinetic_energy": "Dy 63%"}, {"frequency_cm-1": 127, "symmetry": "B2g", "relative_intensity": null, "raman_active": true, "kinetic_energy": "Dy 52%, Ba 39%"}, {"frequency_cm-1": 127, "symmetry": "B2u (∥ b)", "relative_intensity": 0, "raman_active": false, "kinetic_energy": "O 62%, Dy 31%"}, {"frequency_cm-1": 128, "symmetry": "B1g", "relative_intensity": null, "raman_active": true, "kinetic_energy": "Dy 43%, O 38%"}, {"frequency_cm-1": 128, "symmetry": "Au", "relative_intensity": null, "raman_active": false, "kinetic_energy": "O 41%, Dy 31%, Cu 22%"}, {"frequency_cm-1": 135, "symmetry": "B2g", "relative_intensity": null, "raman_active": true, "kinetic_energy": "Dy 88%"}, {"frequency_cm-1": 135, "symmetry": "B1u (∥ c)", "relative_intensity": 0, "raman_active": false, "kinetic_energy": "Dy 87%"}, {"frequency_cm-1": 138, "symmetry": "B2u (∥ b)", "relative_intensity": 0, "raman_active": false, "kinetic_energy": "Dy 72%, O 27%"}, {"frequency_cm-1": 139, "symmetry": "B3g", "relative_intensity": null, "raman_active": true, "kinetic_energy": "O 83%", "motion": "turns CuO₅ groups"}, {"frequency_cm-1": 141, "symmetry": "Ag", "relative_intensity": null, "raman_active": true, "kinetic_energy": "Dy 90%"}, {"frequency_cm-1": 142, "symmetry": "B1u (∥ c)", "relative_intensity": 0, "raman_active": false, "kinetic_energy": "Dy 87%"}, {"frequency_cm-1": 142, "symmetry": "B2g", "relative_intensity": null, "raman_active": true, "kinetic_energy": "Dy 76%"}, {"frequency_cm-1": 156, "symmetry": "B1u (∥ c)", "relative_intensity": 2, "raman_active": false, "kinetic_energy": "Dy 59%, Cu 35%"}, {"frequency_cm-1": 156, "symmetry": "B3u (∥ a)", "relative_intensity": 13, "raman_active": false, "kinetic_energy": "Dy 42%, Cu 31%, Ba 18%"}, {"frequency_cm-1": 160, "symmetry": "B2g", "relative_intensity": null, "raman_active": true, "kinetic_energy": "Cu 76%, Dy 21%"}, {"frequency_cm-1": 161, "symmetry": "Au", "relative_intensity": null, "raman_active": false, "kinetic_energy": "Dy 51%, O 43%"}, {"frequency_cm-1": 162, "symmetry": "B3g", "relative_intensity": null, "raman_active": true, "kinetic_energy": "Dy 88%"}, {"frequency_cm-1": 168, "symmetry": "B3u (∥ a)", "relative_intensity": 0, "raman_active": false, "kinetic_energy": "Dy 52%, Cu 41%"}, {"frequency_cm-1": 176, "symmetry": "B1g", "relative_intensity": null, "raman_active": true, "kinetic_energy": "Dy 53%, O 43%"}, {"frequency_cm-1": 178, "symmetry": "B1u (∥ c)", "relative_intensity": 0, "raman_active": false, "kinetic_energy": "Cu 60%, Dy 27%"}, {"frequency_cm-1": 180, "symmetry": "Ag", "relative_intensity": null, "raman_active": true, "kinetic_energy": "Dy 63%, Cu 28%"}, {"frequency_cm-1": 185, "symmetry": "B3u (∥ a)", "relative_intensity": 7, "raman_active": false, "kinetic_energy": "Dy 77%"}, {"frequency_cm-1": 188, "symmetry": "B2g", "relative_intensity": null, "raman_active": true, "kinetic_energy": "Dy 74%, Cu 18%"}, {"frequency_cm-1": 189, "symmetry": "Ag", "relative_intensity": null, "raman_active": true, "kinetic_energy": "Cu 47%, Dy 38%"}, {"frequency_cm-1": 202, "symmetry": "B3g", "relative_intensity": null, "raman_active": true, "kinetic_energy": "O 40%, Cu 35%, Dy 24%"}, {"frequency_cm-1": 205, "symmetry": "B2u (∥ b)", "relative_intensity": 43, "raman_active": false, "kinetic_energy": "O 42%, Cu 35%, Dy 23%"}, {"frequency_cm-1": 220, "symmetry": "B1g", "relative_intensity": null, "raman_active": true, "kinetic_energy": "O 80%, Cu 16%", "motion": "turns CuO₅ groups"}, {"frequency_cm-1": 230, "symmetry": "Au", "relative_intensity": null, "raman_active": false, "kinetic_energy": "O 65%, Cu 27%"}, {"frequency_cm-1": 232, "symmetry": "B3u (∥ a)", "relative_intensity": 19, "raman_active": false, "kinetic_energy": "Cu 54%, Dy 28%, O 18%", "motion": "shifts CuO₅ groups"}, {"frequency_cm-1": 233, "symmetry": "Ag", "relative_intensity": null, "raman_active": true, "kinetic_energy": "Cu 49%, O 28%, Dy 23%"}, {"frequency_cm-1": 238, "symmetry": "B3g", "relative_intensity": null, "raman_active": true, "kinetic_energy": "O 72%, Cu 24%"}, {"frequency_cm-1": 239, "symmetry": "B2u (∥ b)", "relative_intensity": 5, "raman_active": false, "kinetic_energy": "O 73%, Cu 25%", "motion": "turns CuO₅ groups"}, {"frequency_cm-1": 242, "symmetry": "B2g", "relative_intensity": null, "raman_active": true, "kinetic_energy": "Cu 72%, Dy 19%"}, {"frequency_cm-1": 244, "symmetry": "B1u (∥ c)", "relative_intensity": 0, "raman_active": false, "kinetic_energy": "Cu 47%, O 29%, Dy 23%"}, {"frequency_cm-1": 244, "symmetry": "B1g", "relative_intensity": null, "raman_active": true, "kinetic_energy": "O 55%, Cu 24%, Dy 19%"}, {"frequency_cm-1": 249, "symmetry": "Au", "relative_intensity": null, "raman_active": false, "kinetic_energy": "O 79%, Cu 17%"}, {"frequency_cm-1": 264, "symmetry": "Au", "relative_intensity": null, "raman_active": false, "kinetic_energy": "O 81%", "motion": "bends CuO₅ groups"}, {"frequency_cm-1": 268, "symmetry": "B1u (∥ c)", "relative_intensity": 100, "raman_active": false, "kinetic_energy": "O 73%, Dy 19%"}, {"frequency_cm-1": 269, "symmetry": "Ag", "relative_intensity": null, "raman_active": true, "kinetic_energy": "O 78%"}, {"frequency_cm-1": 281, "symmetry": "B2g", "relative_intensity": null, "raman_active": true, "kinetic_energy": "O 92%", "motion": "turns CuO₅ groups"}, {"frequency_cm-1": 282, "symmetry": "B2u (∥ b)", "relative_intensity": 4, "raman_active": false, "kinetic_energy": "O 99%", "motion": "bends CuO₅ groups"}, {"frequency_cm-1": 294, "symmetry": "B3u (∥ a)", "relative_intensity": 67, "raman_active": false, "kinetic_energy": "O 82%"}, {"frequency_cm-1": 299, "symmetry": "B3g", "relative_intensity": null, "raman_active": true, "kinetic_energy": "O 96%", "motion": "bends CuO₅ groups"}, {"frequency_cm-1": 301, "symmetry": "B1u (∥ c)", "relative_intensity": 56, "raman_active": false, "kinetic_energy": "O 77%, Cu 20%"}, {"frequency_cm-1": 305, "symmetry": "B3u (∥ a)", "relative_intensity": 0, "raman_active": false, "kinetic_energy": "O 85%", "motion": "stretches Dy–O"}, {"frequency_cm-1": 311, "symmetry": "Ag", "relative_intensity": null, "raman_active": true, "kinetic_energy": "O 90%", "motion": "stretches Dy–O"}, {"frequency_cm-1": 317, "symmetry": "B1g", "relative_intensity": null, "raman_active": true, "kinetic_energy": "O 90%", "motion": "bends CuO₅ groups"}, {"frequency_cm-1": 319, "symmetry": "B2u (∥ b)", "relative_intensity": 42, "raman_active": false, "kinetic_energy": "O 90%", "motion": "stretches Dy–O"}, {"frequency_cm-1": 330, "symmetry": "B1g", "relative_intensity": null, "raman_active": true, "kinetic_energy": "O 90%", "motion": "stretches Dy–O"}, {"frequency_cm-1": 331, "symmetry": "Au", "relative_intensity": null, "raman_active": false, "kinetic_energy": "O 93%", "motion": "stretches Dy–O"}, {"frequency_cm-1": 346, "symmetry": "B3g", "relative_intensity": null, "raman_active": true, "kinetic_energy": "O 89%", "motion": "bends CuO₅ groups"}, {"frequency_cm-1": 360, "symmetry": "B3g", "relative_intensity": null, "raman_active": true, "kinetic_energy": "O 97%", "motion": "stretches Cu–O antisymmetrically"}, {"frequency_cm-1": 365, "symmetry": "B2g", "relative_intensity": null, "raman_active": true, "kinetic_energy": "O 98%", "motion": "bends CuO₅ groups"}, {"frequency_cm-1": 371, "symmetry": "Au", "relative_intensity": null, "raman_active": false, "kinetic_energy": "O 100%", "motion": "stretches Cu–O antisymmetrically"}, {"frequency_cm-1": 377, "symmetry": "Ag", "relative_intensity": null, "raman_active": true, "kinetic_energy": "O 96%", "motion": "stretches Dy–O"}, {"frequency_cm-1": 377, "symmetry": "B3u (∥ a)", "relative_intensity": 72, "raman_active": false, "kinetic_energy": "O 77%, Cu 21%", "motion": "stretches Dy–O"}, {"frequency_cm-1": 379, "symmetry": "B2u (∥ b)", "relative_intensity": 49, "raman_active": false, "kinetic_energy": "O 93%", "motion": "stretches Dy–O"}, {"frequency_cm-1": 387, "symmetry": "B1u (∥ c)", "relative_intensity": 9, "raman_active": false, "kinetic_energy": "O 97%", "motion": "bends CuO₅ groups"}, {"frequency_cm-1": 391, "symmetry": "B1g", "relative_intensity": null, "raman_active": true, "kinetic_energy": "O 97%", "motion": "stretches Cu–O antisymmetrically"}, {"frequency_cm-1": 393, "symmetry": "Ag", "relative_intensity": null, "raman_active": true, "kinetic_energy": "O 90%", "motion": "stretches Dy–O"}, {"frequency_cm-1": 395, "symmetry": "B2u (∥ b)", "relative_intensity": 7, "raman_active": false, "kinetic_energy": "O 99%", "motion": "bends CuO₅ groups"}, {"frequency_cm-1": 396, "symmetry": "B1u (∥ c)", "relative_intensity": 0, "raman_active": false, "kinetic_energy": "O 94%", "motion": "stretches Dy–O"}, {"frequency_cm-1": 396, "symmetry": "B2g", "relative_intensity": null, "raman_active": true, "kinetic_energy": "O 98%", "motion": "stretches Cu–O antisymmetrically"}, {"frequency_cm-1": 398, "symmetry": "B3g", "relative_intensity": null, "raman_active": true, "kinetic_energy": "O 99%", "motion": "bends CuO₅ groups"}, {"frequency_cm-1": 415, "symmetry": "B3u (∥ a)", "relative_intensity": 17, "raman_active": false, "kinetic_energy": "O 99%", "motion": "bends CuO₅ groups"}, {"frequency_cm-1": 424, "symmetry": "Au", "relative_intensity": null, "raman_active": false, "kinetic_energy": "O 98%", "motion": "bends CuO₅ groups"}, {"frequency_cm-1": 426, "symmetry": "B1g", "relative_intensity": null, "raman_active": true, "kinetic_energy": "O 97%", "motion": "bends CuO₅ groups"}, {"frequency_cm-1": 430, "symmetry": "B1u (∥ c)", "relative_intensity": 10, "raman_active": false, "kinetic_energy": "O 99%", "motion": "bends CuO₅ groups"}, {"frequency_cm-1": 439, "symmetry": "B2g", "relative_intensity": null, "raman_active": true, "kinetic_energy": "O 95%", "motion": "bends CuO₅ groups"}, {"frequency_cm-1": 439, "symmetry": "Ag", "relative_intensity": null, "raman_active": true, "kinetic_energy": "O 99%", "motion": "bends CuO₅ groups"}, {"frequency_cm-1": 449, "symmetry": "B2u (∥ b)", "relative_intensity": 51, "raman_active": false, "kinetic_energy": "O 92%", "motion": "stretches Cu–O antisymmetrically"}, {"frequency_cm-1": 455, "symmetry": "Au", "relative_intensity": null, "raman_active": false, "kinetic_energy": "O 89%", "motion": "stretches Cu–O antisymmetrically"}, {"frequency_cm-1": 457, "symmetry": "B3u (∥ a)", "relative_intensity": 0, "raman_active": false, "kinetic_energy": "O 97%", "motion": "stretches Cu–O"}, {"frequency_cm-1": 459, "symmetry": "B2g", "relative_intensity": null, "raman_active": true, "kinetic_energy": "O 97%", "motion": "bends CuO₅ groups"}, {"frequency_cm-1": 474, "symmetry": "Ag", "relative_intensity": null, "raman_active": true, "kinetic_energy": "O 98%", "motion": "bends CuO₅ groups"}, {"frequency_cm-1": 476, "symmetry": "B1g", "relative_intensity": null, "raman_active": true, "kinetic_energy": "O 94%", "motion": "stretches Cu–O antisymmetrically"}, {"frequency_cm-1": 495, "symmetry": "B3g", "relative_intensity": null, "raman_active": true, "kinetic_energy": "O 94%", "motion": "stretches Cu–O antisymmetrically"}, {"frequency_cm-1": 497, "symmetry": "B3u (∥ a)", "relative_intensity": 10, "raman_active": false, "kinetic_energy": "O 96%", "motion": "stretches Cu–O antisymmetrically"}, {"frequency_cm-1": 508, "symmetry": "B1u (∥ c)", "relative_intensity": 0, "raman_active": false, "kinetic_energy": "O 97%", "motion": "bends CuO₅ groups"}, {"frequency_cm-1": 513, "symmetry": "Ag", "relative_intensity": null, "raman_active": true, "kinetic_energy": "O 96%", "motion": "stretches Cu–O antisymmetrically"}, {"frequency_cm-1": 541, "symmetry": "B2g", "relative_intensity": null, "raman_active": true, "kinetic_energy": "O 95%", "motion": "stretches Cu–O"}, {"frequency_cm-1": 553, "symmetry": "B1u (∥ c)", "relative_intensity": 0, "raman_active": false, "kinetic_energy": "O 99%", "motion": "stretches Cu–O"}, {"frequency_cm-1": 570, "symmetry": "B3u (∥ a)", "relative_intensity": 1, "raman_active": false, "kinetic_energy": "O 99%", "motion": "bends CuO₅ groups"}, {"frequency_cm-1": 581, "symmetry": "B2g", "relative_intensity": null, "raman_active": true, "kinetic_energy": "O 98%", "motion": "stretches Cu–O"}, {"frequency_cm-1": 589, "symmetry": "B2g", "relative_intensity": null, "raman_active": true, "kinetic_energy": "O 96%", "motion": "stretches Cu–O antisymmetrically"}, {"frequency_cm-1": 593, "symmetry": "B1u (∥ c)", "relative_intensity": 2, "raman_active": false, "kinetic_energy": "O 95%", "motion": "stretches Cu–O antisymmetrically"}, {"frequency_cm-1": 597, "symmetry": "Ag", "relative_intensity": null, "raman_active": true, "kinetic_energy": "O 99%", "motion": "stretches Cu–O symmetrically"}, {"frequency_cm-1": 608, "symmetry": "B3u (∥ a)", "relative_intensity": 1, "raman_active": false, "kinetic_energy": "O 100%", "motion": "stretches Cu–O"}]}, "structure": {"cell": {"a": 12.147, "b": 5.655, "c": 7.139}, "sites": [["Ba", "4c", 0.0949, 0.25, 0.0691], ["Dy", "4c", 0.2121, 0.25, 0.6148], ["Dy", "4c", 0.4257, 0.25, 0.8969], ["Cu", "4c", 0.3392, 0.25, 0.2837], ["O", "4c", 0.3998, 0.25, 0.5813], ["O", "8d", 0.0676, 0.5071, 0.6645], ["O", "8d", 0.2277, 0.0048, 0.3549]], "relaxed_in": "r²SCAN", "starting_structure": "a measured one from the Crystallography Open Database"}, "ground_state": {"method": "r²SCAN", "program": "our DFT code", "energy_above_hull_meV_per_atom": 0, "magnetic_order_without_4f_moments": "antiferromagnetic"}, "notes_on_the_results": {"notes": ["HSE06 gave no electronic permittivity. One of its runs stopped before its end. So PBEsol stood in for HSE06, with a U of 7 eV on Cu. In our tests PBEsol+U's value was 8 to 34% above HSE06's in seven magnets, and 81% in one with a narrow gap, so it doesn't compare well with another crystal's in HSE06.", "The Born charges, as means over directions and each element's atoms, are 2.80 for Ba, 3.90 for Dy, 1.62 for Cu and −2.44 for O. A line's dipole needn't follow from the mean Born charges, since their principal values run from 1.08 to 1.94 for Cu and from −2.99 to −1.71 for O.", "The remaining notes are on the crystal's structure and ground state.", "Without a U, the gap in r²SCAN of a compound with moments on an open d shell can be several times too narrow."]}, "run_times": {"this_property": ["Our DFT code, r²SCAN finite-difference Γ-point phonons with their ground state (72 atoms, 16 k-points, spin-polarised): 4.9 h on 16 vCPUs (AMD EPYC).", "Our DFT code, r²SCAN single point with Berry-phase polarisation, 55 runs (72 atoms, 48 k-points, spin-polarised): 9.6 to 66 min each on 16 vCPUs, summing to 27 h.", "Our DFT code, HSE06 single point, unfinished (72 atoms, 8 k-points, spin-polarised): 5.0 h on 16 vCPUs (Intel Xeon).", "Our DFT code, PBEsol+U single point, 3 runs (72 atoms, spin-polarised): from 1.7 min (16 k-points) to 4.7 min (48 k-points) on 16 vCPUs, summing to 8.2 min.", "Our DFT code, PBEsol+U search for the lowest filling of the orbitals (72 atoms, 4 k-points, spin-polarised, light settings): 35 s on 4 vCPUs (AMD EPYC).", "Our DFT code, PBEsol+U single point with band energies (72 atoms, 48 k-points, bands at 56 k-points, spin-polarised): 15 min on 32 vCPUs (AMD EPYC).", "Our DFT code, PBEsol+U single point with band energies, 2 runs (72 atoms, 48 k-points, spin-polarised): 5.3 min (bands at 23 k-points) and 12 min (bands at 42 k-points) on 16 vCPUs.", "Our DFT code, PBEsol+U DFPT permittivity and Born charges with their ground state (72 atoms, 16 k-points, 128-point k-mesh for the field's response in a reduced basis, spin-polarised): 22 min on 32 vCPUs (AMD EPYC).", "Together these used 616 vCPU-hours."]}}